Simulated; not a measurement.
{"formula": "Y2Pd5Zn5", "space_group": "Pmmm", "property": "plasma frequency and Fermi velocity", "method": {"name": "r²SCAN", "program": "The DFT code and BoltzTraP2 26.3.1", "known_error": "In our tests on 28 metals, its plasma frequencies missed the measured ones by 13% in the median and were mostly too high, most of all in the magnets Fe and FeSn, at 1.7 and 2.6 times the measured."}, "notes": ["BoltzTraP2 interpolated the bands from 3135 irreducible k-points. The sums over the Fermi surface are at 300 K, without spin–orbit coupling. The plasma frequency is Drude's, unscreened. All electrons are taken to have one mean free path λ, which isn't calculated. Correlations that make electrons heavier are left out."], "structure": {"cell": {"a": 4.334, "b": 5.182, "c": 9.099}, "sites": [["Y", "1a", 0, 0, 0], ["Y", "1g", 0, 0.5, 0.5], ["Pd", "1d", 0.5, 0, 0.5], ["Pd", "2q", 0, 0, 0.3198], ["Pd", "2r", 0, 0.5, 0.1672], ["Zn", "1f", 0.5, 0.5, 0], ["Zn", "4v", 0.5, 0.2489, 0.25]], "relaxed_in": "r²SCAN", "starting_structure": "a calculated one from the Alexandria database"}, "values": {"plasma_frequency_eV": 5.1, "rms_fermi_velocity_1e5_m_per_s": 6.11, "resistivity_times_mean_free_path_1e-16_ohm_m2": 12.6, "lowest_plasma_frequency_eV": 4.37, "highest_plasma_frequency_eV": 6.23, "resistivity_times_mean_free_path_along_best_axis_1e-16_ohm_m2": 8.62, "resistivity_times_mean_free_path_along_worst_axis_1e-16_ohm_m2": 16.7}, "ground_state": {"method": "r²SCAN", "program": "dft", "energy_above_hull_meV_per_atom": 19, "magnetic_order": "none"}, "notes_on_the_results": {"notes": ["The plasma frequency is 6.23 eV along a, 4.50 along c and 4.37 along b, with a root mean square of 5.10. On their own k-mesh, these sums have 0.45 states per eV and atom at the Fermi level.", "The resistivity times λ is 8.62 × 10⁻¹⁶ Ω m² along a, 16.3 along b and 16.7 along c, with a harmonic mean of 12.6."]}, "run_times": {"this_property": ["r²SCAN single point with band energies, 11 runs (12 atoms, 252 k-points): from 11 s (bands at 80 k-points) to 45 s (bands at 1,155 k-points) on 16 vCPUs (AMD EPYC), summing to 4.6 min.", "BoltzTraP2, band interpolation and Boltzmann transport, 5 runs (12 atoms, 7 bands): from 6 s (80 irreducible k-points) to 64 s (3,135 irreducible k-points) on 4 vCPUs (AMD EPYC), summing to 95 s.", "Together these used 80 vCPU-minutes."]}}